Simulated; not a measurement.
{"formula": "C8H13Br2NO4", "space_group": "P2_1", "property": "relaxed structure and formation energy", "method": {"name": "r²SCAN+rVV10", "program": "dft", "known_error": "On molecular and organic crystals with hydrogen in our tests, none with a Hubbard U, it put 14 formation energies 0.1 eV per atom below their measured enthalpies, and made volumes 5% too small, on average. Its competing phases and elements may have used any of our builds. Put on one zero, their energies agreed within 0.13 meV per atom in nine of ten, but about one magnetic run in fifty ended in another state."}, "notes": ["The hull is built from a list of measured and predicted phases of these elements, in the same method. Most of those were relaxed by a learned potential and then loosely by DFT, which in a few left the potential's cell as it was.", "The formation energy leaves out zero-point energy, which matters with so much hydrogen.", "The cohesive energy is relative to free atoms, and not to free molecules.", "An organic compound can lie far above the hull and still keep, since its bonds change only over high barriers.", "The groups are judged by their atoms' distances, and leave out bonds to metals.", "A label such as C1 counts that element's sites, in the structure's order.", "The formation energy is relative to graphite, H₂ molecules, O₂ molecules, N₂ molecules and solid Br₂.", "Our list of phases has no other structure of this formula, so none was compared.", "In a crystal of molecules, the gap in r²SCAN+rVV10 was typically 35 to 45% narrower than by G₀W₀ in our tests."], "structure": {"cell": {"a": 6.125, "b": 9.231, "c": 9.805, "beta": 90.57}, "sites": [["C", "2a", 0.1283, 0.0072, 0.1944], ["C", "2a", 0.1465, 0.8585, 0.1304], ["C", "2a", 0.2084, 0.5, 0.3919], ["C", "2a", 0.2351, 0.6521, 0.4473], ["C", "2a", 0.2462, 0.7454, 0.2258], ["C", "2a", 0.2532, 0.8599, 0.9923], ["C", "2a", 0.305, 0.4955, 0.2495], ["C", "2a", 0.3072, 0.3865, 0.4859], ["H", "2a", 0.0524, 1.0047, 0.2939], ["H", "2a", 0.0475, 0.0826, 0.1253], ["H", "2a", 0.1516, 0.6673, 0.5435], ["H", "2a", 0.1726, 0.9387, 0.9262], ["H", "2a", 0.2366, 0.3919, 0.5876], ["H", "2a", 0.2462, 0.7535, 0.945], ["H", "2a", 0.2689, 0.394, 0.1977], ["H", "2a", 0.2796, 0.2786, 0.4444], ["H", "2a", 0.4106, 0.6694, 0.4637], ["H", "2a", 0.4245, 0.8912, 1.0042], ["H", "2a", 0.4231, 0.7673, 0.2368], ["H", "2a", 0.4824, 0.4069, 0.4942], ["H", "2a", 0.4829, 0.5074, 0.2608], ["O", "2a", 0.089, 0.8618, 0.6913], ["O", "2a", 0.1485, 0.7564, 0.3545], ["O", "2a", 0.1655, 0.0361, 0.5532], ["O", "2a", 0.2159, 0.6081, 0.1671], ["N", "2a", 0.037, 0.9645, 0.6195], ["Br", "2a", 0.1668, 0.3019, 0.8993], ["Br", "2a", 0.4204, 0.0919, 0.2272]], "relaxed_in": "r²SCAN+rVV10", "before_relaxation": {"source": "a measured one from the Crystallography Open Database", "space_group": "P2_1", "cell": {"a": 6.279, "b": 9.308, "c": 10.219, "beta": 90}, "sites": [["C", "2a", 0.1271, 0, 0.1888], ["C", "2a", 0.141, 0.8515, 0.1285], ["C", "2a", 0.207, 0.5014, 0.3834], ["C", "2a", 0.2295, 0.6512, 0.4344], ["C", "2a", 0.238, 0.7412, 0.2208], ["C", "2a", 0.2507, 0.8482, 0.9927], ["C", "2a", 0.2983, 0.4962, 0.2457], ["C", "2a", 0.3061, 0.3915, 0.4748], ["H", "2a", 0.0492, 0.9947, 0.2706], ["H", "2a", 0.0498, 0.0634, 0.1303], ["H", "2a", 0.1564, 0.6591, 0.5177], ["H", "2a", 0.1673, 0.9022, 0.9313], ["H", "2a", 0.2284, 0.3896, 0.5557], ["H", "2a", 0.2627, 0.7506, 0.9634], ["H", "2a", 0.268, 0.4033, 0.2069], ["H", "2a", 0.301, 0.2982, 0.4348], ["H", "2a", 0.3789, 0.6722, 0.4488], ["H", "2a", 0.3901, 0.8899, 0.9995], ["H", "2a", 0.3908, 0.7605, 0.2293], ["H", "2a", 0.4516, 0.4171, 0.4917], ["H", "2a", 0.4517, 0.5077, 0.2496], ["O", "2a", 0.0825, 0.8646, 0.691], ["O", "2a", 0.1425, 0.7533, 0.3445], ["O", "2a", 0.1538, 0.0312, 0.5564], ["O", "2a", 0.2105, 0.605, 0.1676], ["N", "2a", 0.0318, 0.9644, 0.6235], ["Br", "2a", 0.1604, 0.299, 0.8974], ["Br", "2a", 0.414, 0.0797, 0.2216]]}}, "values": {"formation_energy_eV_per_atom": -0.264, "energy_above_hull_meV_per_atom": 364, "cohesive_energy_eV_per_atom": 4.24, "band_gap_eV": 3.4, "gap_is_direct": true, "least_direct_gap_eV": 3.4, "density_g_per_cm3": 2.08, "volume_Å3_per_atom": 9.9, "magnetic_order": "none", "covalent_groups_of_non_metals_per_formula_unit": {"C8H13Br2NO4": 1}, "dimensions_of_bonding": 0, "is_polar": true, "nearest_neighbours_Å": {"C–H": 1.08, "O–N": 1.22, "C–O": 1.4, "C–C": 1.51, "C–Br": 1.98}, "neighbours": {"C1": "2 H at 1.08 and 1.09 Å (112° apart), 1 C at 1.51 Å and 1 Br at 1.98 Å (C–C–Br 111°)", "C2": "3 C (2 at 1.51 and 1 at 1.53 Å) and 1 Br at 2.01 Å", "C3": "3 C (1 at 1.51 and 2 at 1.52 Å) and 1 N at 1.54 Å", "C4 and C7": "2 H at 1.09 to 1.10 Å (109° apart), 1 O at 1.42 Å and 1 C at 1.51 to 1.52 Å (O–C–C 111°)", "C5": "1 H at 1.11 Å, 2 O at 1.40 Å and 1 C at 1.53 Å", "C6 and C8": "3 H at 1.09 Å and 1 C at 1.51 to 1.52 Å", "H1, H2, H3, H4, H5, H6, H7, H8, H9, H10, H11, H12 and H13": "1 C at 1.08 to 1.11 Å", "O1 and O3": "1 N at 1.22 Å", "O2 and O4": "2 C at 1.40 to 1.42 Å (111 to 112° apart)", "N": "2 O at 1.22 Å (124° apart) and 1 C at 1.54 Å", "Br1 and Br2": "1 C at 1.98 to 2.01 Å"}, "lowest_mixture_of_other_formulas": [{"formula": "(H3O)Br·3H2O", "space_group": "P2_1", "share_of_atoms": 0.5, "formation_energy_eV_per_atom": -0.999, "structure_is_from": "the Materials Project"}, {"formula": "C", "share_of_atoms": 0.286}, {"formula": "NH4Br", "space_group": "P-43m", "share_of_atoms": 0.214, "formation_energy_eV_per_atom": -0.6, "structure_is_from": "the Materials Project"}], "energy_above_that_mixture_meV_per_atom": 364}, "measured": ["Measured at an unlisted temperature: a = 6.279 Å, b = 9.308 Å, c = 10.219 Å and β = 90.00° (Crisma et al., Zeitschrift für Kristallographie - New Crystal Structures 216, 103, 2001; COD 8100854). The relaxed volume is 7.2% smaller. In the measured cell, the relaxed fractional coordinates put every atom but H within 0.14 Å of its measured place, and every H within 0.33 Å. A measured place of H is often rough, above all where it was found with X-rays, which hardly see H and put it too near the atom that it is bonded to."], "notes_on_the_results": {"notes": ["DFT reaches this structure both by itself and after a learned potential has taken the relaxation's first steps. No distortion of lower symmetry was looked for, except any that an order of spins or orbitals brings, so the crystal may be unstable against one.", "Its volume ends 7% smaller than in the measured structure from which it began. The calculation leaves out thermal and zero-point expansion.", "The strongest bonds, judged by their lengths, form separate C₈H₁₃O₄NBr₂ groups, and the shortest contact between those is H–H at 2.32 Å. Between atoms other than H it is C–O at 3.11 Å.", "No moments survive from a start with parallel spins.", "The band gap is direct, at the zone-boundary point k = (0.5, 0, 0). The conduction bands are as low at the zone-boundary point k = (0.5, 0, −0.5), to within 0.01 eV. Here k is in the reciprocal axes of the conventional cell."]}, "run_times": {"relaxation_and_ground_state": ["The learned potential PET-MAD, first guess at the structure, which DFT may not use (56 atoms): 33 s on 4 vCPUs (AMD EPYC).", "r²SCAN+rVV10 single point, 2 runs (56 atoms, 16 k-points, spin-polarised): 15 to 17 s each on 16 vCPUs (AMD EPYC).", "r²SCAN+rVV10 relaxation, 4 runs (56 atoms): from 13 s (12 k-points, 6 steps) to 33 s (16 k-points, 11 steps) on 16 vCPUs (AMD EPYC), summing to 91 s.", "r²SCAN+rVV10 single point with band energies, 3 runs (56 atoms, 16 k-points): from 18 s (bands at 19 k-points) to 45 s (bands at 69 k-points) on 16 vCPUs (AMD EPYC), summing to 89 s.", "Together these used 59 vCPU-minutes."]}}